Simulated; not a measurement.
{"formula": "Ag2BeGeS4", "space_group": "I-4", "property": "surface energy and band edges", "of": {"face": "(1 0 3)", "terminations": ["S, with Ge at 0.56 Å beneath it as cut", "Ag, with S at 0.29 Å beneath it as cut"]}, "method": {"name": "r²SCAN on a slab", "program": "dft"}, "notes": ["The cut breaks 5.4 Ag–S (2.55 to 2.56 Å), 3.6 Be–S (2.12 Å) and 1.8 Ge–S (2.23 Å) bonds per nm², for the two new faces together.", "The slab's two sides differ, so its energy and stress are their means, and any pair of numbers is in the order of the terminations.", "The slab is bare and stoichiometric. A learned potential (PET-OMat) chose its cut.", "The remaining notes are on the crystal's structure and ground state.", "r²SCAN puts Cu's and Ag's filled d levels too high, so such a compound's gap is typically 0.6 to 1.1 eV too narrow, and can close."], "caution": "Some of these results are doubtful; see the notes after them.", "structure": {"cell": {"a": 5.67, "c": 9.837}, "sites": [["Ag", "2a", 0, 0, 0], ["Ag", "2c", 0, 0.5, 0.25], ["Be", "2b", 0, 0, 0.5], ["Ge", "2d", 0, 0.5, 0.75], ["S", "8g", 0.194, 0.2426, 0.6193]], "relaxed_in": "r²SCAN", "starting_structure": "a calculated one, made by putting other elements into a structure from the Materials Project or the Crystallography Open Database and relaxing it with the learned potential PET-OMat", "slab": {"atoms": 48, "thickness_A": 17.0, "surface_cell": {"a": 5.67, "b": 10.23, "gamma": 106.1}}}, "values": {"mean_surface_energy_J_per_m2": null, "ionisation_energy_eV": null, "electron_affinity_eV": null}, "ground_state": {"method": "r²SCAN", "program": "dft", "energy_above_hull_meV_per_atom": 0, "magnetic_order": "none"}, "notes_on_the_results": {"notes": ["As cut, the slab has an electric field inside, from a polar cut or from charge that passes between its sides, and it wasn't relaxed. Another termination of this face needn't have one. Such a field tilts a slab's levels, and makes its energy depend on its thickness. So its figures are unreliable, and none is given as a value."], "on_the_method": {"known_error": "None applies, since it gives no value."}}, "run_times": {"this_property": ["The learned potential PET-OMat, first guess at the structure, which DFT may not use (8 atoms): 11 s on 4 vCPUs (Intel Xeon).", "The learned potential PET-OMat, screening and relaxations of candidate slabs, 4 runs (at most 128 atoms): from 72 s (1 face) to 6.8 min (14 faces) on 16 vCPUs (AMD EPYC), summing to 11 min.", "r²SCAN single point, 21 runs: from 15 s (48 atoms, 6 k-points, cell with vacuum) to 5.3 min (96 atoms, 30 k-points, cell with vacuum) on 16 vCPUs (AMD EPYC), summing to 27 min.", "r²SCAN single point, 8 runs: from 8 s (8 atoms, 72 k-points) to 50 s (48 atoms, 4 k-points, cell with vacuum) on 4 vCPUs (AMD EPYC), summing to 2.3 min.", "r²SCAN relaxation in a fixed cell, 4 runs (cell with vacuum): from 30 s (48 atoms, 4 k-points, 6 steps) to 75 s (80 atoms, 6 k-points, 7 steps) on 16 vCPUs (AMD EPYC), summing to 3.2 min.", "r²SCAN single point with band energies, 2 runs (80 atoms, cell with vacuum): 1.9 min (9 k-points, bands at 14 k-points) and 2.9 min (8 k-points, bands at 22 k-points) on 16 vCPUs (AMD EPYC).", "r²SCAN single point with band energies (8 atoms, 4×4×4 k-mesh, bands at 1 k-point): 5 s on 4 vCPUs (AMD EPYC).", "HSE06 single point with band energies (8 atoms, 4×4×4 k-mesh, bands at 2 k-points): 21 s on 16 vCPUs (AMD EPYC).", "HSE06 single point, 2 runs (48 atoms, cell with vacuum): 19 min (6 k-points) and 25 min (4 k-points) on 16 vCPUs (AMD EPYC).", "Together these used 24 vCPU-hours.", "These runs were for 7 cuts of its faces together."]}}